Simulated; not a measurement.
{"series": "dissociative adsorption, as the site changes (reaction: AsH₂C(CH₃)₃(g) → AsHC(CH₃)₃* + H*; crystal: Si; face: (001)-2×1; cover of the other sites: none; site's atoms: Ge and Ge)", "what_changes": "the site", "about": "These values are gathered from the members' own records, and the series may have further members that aren't given here. A pair of members is compared in the methods that have both. The methods disagree on it if two put it in opposite orders, each by more than any stated margin, and it's otherwise too close to tell if one is within that margin. Signs are counted likewise. A percentage is null where the mean size is within the margin. Agreement between methods doesn't show that they're right.", "quantities": [{"quantity": "the barrier from the lowest earlier minimum on the surface to the saddle, in eV", "methods_and_checks": ["Plane-wave PAW DFT on slabs in the DFT code, with no zero-point terms. A learned potential proposed the structures, r²SCAN+rVV10 converged them, and any other method is a single point on those. This sort of step missed our check against measurements. Against 3 measured activation energies of hydrides' and HCl's sticking on Si(001) and Ge(001), with zero-point terms added and the lowest of our mechanisms for each, r²SCAN+rVV10 was off by 0.33 eV on average (98% of their mean size), and too low in each. On the same structures the error was 0.26 eV (77%) in HSE06-D3(BJ), 0.21 eV (62%) in rev-vdW-DF2, 0.19 eV (57%) in RPBE. An apparent activation energy of sticking is only a rough measure of the saddle's energy from the gas. RPBE has no dispersion term, so can put a state that dispersion binds, as it does a large adsorbed molecule, far too high. The methods' agreement is therefore also counted without it."], "members": [{"member": "at neighbouring atoms of two dimers in one row (bare Ge and bare Ge)", "note": "Its own record lists a doubt.", "r²SCAN+rVV10": 0.48, "HSE06-D3(BJ)": 0.62, "rev-vdW-DF2": 0.5, "RPBE": 0.49}, {"member": "at the two atoms of one dimer (bare Ge and bare Ge)", "note": "Its own record lists a doubt.", "r²SCAN+rVV10": 0.75, "HSE06-D3(BJ)": 0.89, "rev-vdW-DF2": 0.77, "RPBE": 0.73}], "agreement": {"margin": 0.03, "all methods but RPBE": {"on_each_member's_sign": {"agree": 2, "disagree": 0}, "on_each_pair's_order": {"agree": 1, "disagree": 0}}, "all methods": {"on_each_member's_sign": {"agree": 2, "disagree": 0}, "on_each_pair's_order": {"agree": 1, "disagree": 0}}, "HSE06-D3(BJ) against r²SCAN+rVV10": {"on_each_member's_sign": {"agree": 2, "disagree": 0}, "on_each_pair's_order": {"agree": 1, "disagree": 0}, "mean_difference": 0.14, "mean_absolute_difference_as_percent_of_the_mean_size": 22.8, "mean_absolute_difference_in_changes_between_members_as_percent_of_their_mean_size": 0.0}, "rev-vdW-DF2 against r²SCAN+rVV10": {"on_each_member's_sign": {"agree": 2, "disagree": 0}, "on_each_pair's_order": {"agree": 1, "disagree": 0}, "mean_difference": 0.02, "mean_absolute_difference_as_percent_of_the_mean_size": 3.3, "mean_absolute_difference_in_changes_between_members_as_percent_of_their_mean_size": 0.0}, "RPBE against r²SCAN+rVV10": {"on_each_member's_sign": {"agree": 2, "disagree": 0}, "on_each_pair's_order": {"agree": 1, "disagree": 0}, "mean_difference": -0.005, "mean_absolute_difference_as_percent_of_the_mean_size": 2.4, "mean_absolute_difference_in_changes_between_members_as_percent_of_their_mean_size": 11.1}}}, {"quantity": "the largest rise on the whole way from the reactants to the products, any desorption included, in eV", "methods_and_checks": ["Plane-wave PAW DFT on slabs in the DFT code, with no zero-point terms. A learned potential proposed the structures, r²SCAN+rVV10 converged them, and any other method is a single point on those. This sort of step missed our check against measurements. Against 3 measured activation energies of hydrides' and HCl's sticking on Si(001) and Ge(001), with zero-point terms added and the lowest of our mechanisms for each, r²SCAN+rVV10 was off by 0.33 eV on average (98% of their mean size), and too low in each. On the same structures the error was 0.26 eV (77%) in HSE06-D3(BJ), 0.21 eV (62%) in rev-vdW-DF2, 0.19 eV (57%) in RPBE. An apparent activation energy of sticking is only a rough measure of the saddle's energy from the gas. RPBE has no dispersion term, so can put a state that dispersion binds, as it does a large adsorbed molecule, far too high. The methods' agreement is therefore also counted without it."], "members": [{"member": "at neighbouring atoms of two dimers in one row (bare Ge and bare Ge)", "note": "Its own record lists a doubt.", "r²SCAN+rVV10": 0.48, "HSE06-D3(BJ)": 0.62, "rev-vdW-DF2": 0.5, "RPBE": 0.49}, {"member": "at the two atoms of one dimer (bare Ge and bare Ge)", "note": "Its own record lists a doubt.", "r²SCAN+rVV10": 0.75, "HSE06-D3(BJ)": 0.89, "rev-vdW-DF2": 0.77, "RPBE": 0.73}], "agreement": {"margin": 0.03, "all methods but RPBE": {"on_each_member's_sign": {"agree": 2, "disagree": 0}, "on_each_pair's_order": {"agree": 1, "disagree": 0}}, "all methods": {"on_each_member's_sign": {"agree": 2, "disagree": 0}, "on_each_pair's_order": {"agree": 1, "disagree": 0}}, "HSE06-D3(BJ) against r²SCAN+rVV10": {"on_each_member's_sign": {"agree": 2, "disagree": 0}, "on_each_pair's_order": {"agree": 1, "disagree": 0}, "mean_difference": 0.14, "mean_absolute_difference_as_percent_of_the_mean_size": 22.8, "mean_absolute_difference_in_changes_between_members_as_percent_of_their_mean_size": 0.0}, "rev-vdW-DF2 against r²SCAN+rVV10": {"on_each_member's_sign": {"agree": 2, "disagree": 0}, "on_each_pair's_order": {"agree": 1, "disagree": 0}, "mean_difference": 0.02, "mean_absolute_difference_as_percent_of_the_mean_size": 3.3, "mean_absolute_difference_in_changes_between_members_as_percent_of_their_mean_size": 0.0}, "RPBE against r²SCAN+rVV10": {"on_each_member's_sign": {"agree": 2, "disagree": 0}, "on_each_pair's_order": {"agree": 1, "disagree": 0}, "mean_difference": -0.005, "mean_absolute_difference_as_percent_of_the_mean_size": 2.4, "mean_absolute_difference_in_changes_between_members_as_percent_of_their_mean_size": 11.1}}}, {"quantity": "the saddle's energy from the gas, in eV", "methods_and_checks": ["Plane-wave PAW DFT on slabs in the DFT code, with no zero-point terms. A learned potential proposed the structures, r²SCAN+rVV10 converged them, and any other method is a single point on those. This sort of step missed our check against measurements. Against 3 measured activation energies of hydrides' and HCl's sticking on Si(001) and Ge(001), with zero-point terms added and the lowest of our mechanisms for each, r²SCAN+rVV10 was off by 0.33 eV on average (98% of their mean size), and too low in each. On the same structures the error was 0.26 eV (77%) in HSE06-D3(BJ), 0.21 eV (62%) in rev-vdW-DF2, 0.19 eV (57%) in RPBE. An apparent activation energy of sticking is only a rough measure of the saddle's energy from the gas. RPBE has no dispersion term, so can put a state that dispersion binds, as it does a large adsorbed molecule, far too high. The methods' agreement is therefore also counted without it."], "members": [{"member": "at neighbouring atoms of two dimers in one row (bare Ge and bare Ge)", "note": "Its own record lists a doubt.", "r²SCAN+rVV10": -0.85, "HSE06-D3(BJ)": -0.96, "rev-vdW-DF2": -0.65, "RPBE": 0.09}, {"member": "at the two atoms of one dimer (bare Ge and bare Ge)", "note": "Its own record lists a doubt.", "r²SCAN+rVV10": -0.66, "HSE06-D3(BJ)": -0.76, "rev-vdW-DF2": -0.45, "RPBE": 0.29}], "agreement": {"margin": 0.03, "all methods but RPBE": {"on_each_member's_sign": {"agree": 2, "disagree": 0}, "on_each_pair's_order": {"agree": 1, "disagree": 0}}, "all methods": {"on_each_member's_sign": {"agree": 0, "disagree": 2}, "on_each_pair's_order": {"agree": 1, "disagree": 0}}, "HSE06-D3(BJ) against r²SCAN+rVV10": {"on_each_member's_sign": {"agree": 2, "disagree": 0}, "on_each_pair's_order": {"agree": 1, "disagree": 0}, "mean_difference": -0.105, "mean_absolute_difference_as_percent_of_the_mean_size": 13.9, "mean_absolute_difference_in_changes_between_members_as_percent_of_their_mean_size": 5.3}, "rev-vdW-DF2 against r²SCAN+rVV10": {"on_each_member's_sign": {"agree": 2, "disagree": 0}, "on_each_pair's_order": {"agree": 1, "disagree": 0}, "mean_difference": 0.205, "mean_absolute_difference_as_percent_of_the_mean_size": 27.2, "mean_absolute_difference_in_changes_between_members_as_percent_of_their_mean_size": 5.3}, "RPBE against r²SCAN+rVV10": {"on_each_member's_sign": {"agree": 0, "disagree": 2}, "on_each_pair's_order": {"agree": 1, "disagree": 0}, "mean_difference": 0.945, "mean_absolute_difference_as_percent_of_the_mean_size": 125.2, "mean_absolute_difference_in_changes_between_members_as_percent_of_their_mean_size": 5.3}}}, {"quantity": "the adsorption energy, in eV", "methods_and_checks": ["Plane-wave PAW DFT on slabs in the DFT code, with no zero-point terms. A learned potential proposed the structures, r²SCAN+rVV10 converged them, and any other method is a single point on those. This sort of step missed our check against measurements. Against 3 measured activation energies of hydrides' and HCl's sticking on Si(001) and Ge(001), with zero-point terms added and the lowest of our mechanisms for each, r²SCAN+rVV10 was off by 0.33 eV on average (98% of their mean size), and too low in each. On the same structures the error was 0.26 eV (77%) in HSE06-D3(BJ), 0.21 eV (62%) in rev-vdW-DF2, 0.19 eV (57%) in RPBE. An apparent activation energy of sticking is only a rough measure of the saddle's energy from the gas. RPBE has no dispersion term, so can put a state that dispersion binds, as it does a large adsorbed molecule, far too high. The methods' agreement is therefore also counted without it."], "members": [{"member": "at neighbouring atoms of two dimers in one row (bare Ge and bare Ge)", "note": "Its own record lists a doubt.", "r²SCAN+rVV10": -1.33, "HSE06-D3(BJ)": -1.58, "rev-vdW-DF2": -1.15, "RPBE": -0.39}, {"member": "at the two atoms of one dimer (bare Ge and bare Ge)", "note": "Its own record lists a doubt.", "r²SCAN+rVV10": -1.42, "HSE06-D3(BJ)": -1.66, "rev-vdW-DF2": -1.22, "RPBE": -0.44}], "agreement": {"margin": 0.03, "all methods but RPBE": {"on_each_member's_sign": {"agree": 2, "disagree": 0}, "on_each_pair's_order": {"agree": 1, "disagree": 0}}, "all methods": {"on_each_member's_sign": {"agree": 2, "disagree": 0}, "on_each_pair's_order": {"agree": 1, "disagree": 0}}, "HSE06-D3(BJ) against r²SCAN+rVV10": {"on_each_member's_sign": {"agree": 2, "disagree": 0}, "on_each_pair's_order": {"agree": 1, "disagree": 0}, "mean_difference": -0.245, "mean_absolute_difference_as_percent_of_the_mean_size": 17.8, "mean_absolute_difference_in_changes_between_members_as_percent_of_their_mean_size": 11.1}, "rev-vdW-DF2 against r²SCAN+rVV10": {"on_each_member's_sign": {"agree": 2, "disagree": 0}, "on_each_pair's_order": {"agree": 1, "disagree": 0}, "mean_difference": 0.19, "mean_absolute_difference_as_percent_of_the_mean_size": 13.8, "mean_absolute_difference_in_changes_between_members_as_percent_of_their_mean_size": 22.2}, "RPBE against r²SCAN+rVV10": {"on_each_member's_sign": {"agree": 2, "disagree": 0}, "on_each_pair's_order": {"agree": 1, "disagree": 0}, "mean_difference": 0.96, "mean_absolute_difference_as_percent_of_the_mean_size": 69.8, "mean_absolute_difference_in_changes_between_members_as_percent_of_their_mean_size": 44.4}}}, {"quantity": "the reaction energy, in eV", "methods_and_checks": ["Plane-wave PAW DFT on slabs in the DFT code, with no zero-point terms. A learned potential proposed the structures, r²SCAN+rVV10 converged them, and any other method is a single point on those. This sort of step missed our check against measurements. Against 3 measured activation energies of hydrides' and HCl's sticking on Si(001) and Ge(001), with zero-point terms added and the lowest of our mechanisms for each, r²SCAN+rVV10 was off by 0.33 eV on average (98% of their mean size), and too low in each. On the same structures the error was 0.26 eV (77%) in HSE06-D3(BJ), 0.21 eV (62%) in rev-vdW-DF2, 0.19 eV (57%) in RPBE. An apparent activation energy of sticking is only a rough measure of the saddle's energy from the gas. RPBE has no dispersion term, so can put a state that dispersion binds, as it does a large adsorbed molecule, far too high. The methods' agreement is therefore also counted without it."], "members": [{"member": "at neighbouring atoms of two dimers in one row (bare Ge and bare Ge)", "note": "Its own record lists a doubt.", "r²SCAN+rVV10": -1.84, "HSE06-D3(BJ)": -1.94, "rev-vdW-DF2": -1.35, "RPBE": -0.55}, {"member": "at the two atoms of one dimer (bare Ge and bare Ge)", "note": "Its own record lists a doubt.", "r²SCAN+rVV10": -2.1, "HSE06-D3(BJ)": -2.23, "rev-vdW-DF2": -1.77, "RPBE": -0.83}], "agreement": {"margin": 0.03, "all methods but RPBE": {"on_each_member's_sign": {"agree": 2, "disagree": 0}, "on_each_pair's_order": {"agree": 1, "disagree": 0}}, "all methods": {"on_each_member's_sign": {"agree": 2, "disagree": 0}, "on_each_pair's_order": {"agree": 1, "disagree": 0}}, "HSE06-D3(BJ) against r²SCAN+rVV10": {"on_each_member's_sign": {"agree": 2, "disagree": 0}, "on_each_pair's_order": {"agree": 1, "disagree": 0}, "mean_difference": -0.115, "mean_absolute_difference_as_percent_of_the_mean_size": 5.8, "mean_absolute_difference_in_changes_between_members_as_percent_of_their_mean_size": 11.5}, "rev-vdW-DF2 against r²SCAN+rVV10": {"on_each_member's_sign": {"agree": 2, "disagree": 0}, "on_each_pair's_order": {"agree": 1, "disagree": 0}, "mean_difference": 0.41, "mean_absolute_difference_as_percent_of_the_mean_size": 20.8, "mean_absolute_difference_in_changes_between_members_as_percent_of_their_mean_size": 61.5}, "RPBE against r²SCAN+rVV10": {"on_each_member's_sign": {"agree": 2, "disagree": 0}, "on_each_pair's_order": {"agree": 1, "disagree": 0}, "mean_difference": 1.28, "mean_absolute_difference_as_percent_of_the_mean_size": 65.0, "mean_absolute_difference_in_changes_between_members_as_percent_of_their_mean_size": 7.7}}}]}